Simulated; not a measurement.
{"formula": "Ba2Pd2Cu15", "space_group": "R-3m", "property": "relaxed structure and formation energy", "method": {"name": "r²SCAN", "program": "dft", "known_error": "On alloys and other crystals with few anions or none in our tests, it missed measured formation enthalpies by 0.05 eV per atom and volumes by 1.5% on average. Its competing phases and elements may have used any of our builds. Put on one zero, their energies agreed within 0.13 meV per atom in nine of ten, but about one magnetic run in fifty ended in another state."}, "notes": ["A learned potential took the relaxation's first steps, and DFT finished it. No distortion of lower symmetry was looked for, except any that an order of spins or orbitals brings, so the crystal may be unstable against one.", "The hull is built from a list of measured and predicted phases of these elements, in the same method. Most of those were relaxed by a learned potential and then loosely by DFT, which in a few left the potential's cell as it was.", "In our tests the cohesive energies of 22 transition metals missed by 0.4 eV per atom on average, and a compound carries its elements' errors in proportion.", "The states at the Fermi level are averaged over about 0.1 eV.", "A label such as Cu1 counts that element's sites, in the structure's order.", "The formation energy is relative to bcc Ba, fcc Pd (ferromagnetic in r²SCAN, unlike the real metal; the moments lower that metal by about 10 meV per Pd atom) and fcc Cu.", "Our list of phases has no other structure of this formula, so none was compared."], "values": {"formation_energy_eV_per_atom": -0.024, "energy_above_hull_meV_per_atom": 100, "cohesive_energy_eV_per_atom": 3.74, "band_gap_eV": 0.0, "states_at_fermi_level_per_eV_per_atom": 0.3, "unenhanced_sommerfeld_coefficient_mJ_per_K2_per_mol_of_atoms": 0.71, "density_g_per_cm3": 8.41, "volume_Å3_per_atom": 14.98, "magnetic_order": "none", "dimensions_of_bonding": 3, "is_polar": false, "nearest_neighbours_Å": {"Cu–Cu": 2.47, "Pd–Pd": 2.61, "Ba–Pd": 3.03}, "neighbours": {"Ba": "1 Pd at 3.03 Å and 18 Cu at 3.20 to 3.39 Å", "Pd": "1 Pd at 2.61 Å, 12 Cu (3 at 2.65, 3 at 2.68 and 6 at 2.82 Å) and 1 Ba at 3.03 Å", "Cu1": "8 Cu (4 at 2.47 and 4 at 2.52 Å), 2 Pd at 2.68 Å and 2 Ba at 3.39 Å [icosahedron]", "Cu2": "8 Cu at 2.47 to 2.77 Å, 2 Pd at 2.82 Å and 2 Ba at 3.20 Å [distorted icosahedron]", "Cu3": "8 Cu at 2.52 to 2.77 Å, 1 Pd at 2.65 Å and 3 Ba (1 at 3.21, 1 at 3.27 and 1 at 3.34 Å) [distorted icosahedron]"}, "shortest_distances_of_other_pairs_Å": {"Ba–Ba": 3.94}, "lowest_mixture_of_other_formulas": [{"formula": "Cu", "share_of_atoms": 0.789}, {"formula": "BaPd", "space_group": "P6_3/mmc", "share_of_atoms": 0.21, "formation_energy_eV_per_atom": -0.589, "structure_is_from": "the Materials Project"}], "energy_above_that_mixture_meV_per_atom": 100}, "structure": {"cell": {"a": 8.847, "c": 12.594}, "sites": [["Ba", "6c", 0, 0, 0.3437], ["Pd", "6c", 0, 0, 0.1034], ["Cu", "9d", 0.5, 0, 0.5], ["Cu", "18f", 0.2822, 0, 0], ["Cu", "18h", 0.1709, 0.8291, 0.4916]], "relaxed_in": "r²SCAN", "before_relaxation": {"source": "a guess, made by putting other elements into a known structure and scaling its cell", "space_group": "R-3m", "cell": {"a": 8.85, "c": 12.809}, "sites": [["Ba", "6c", 0, 0, 0.335], ["Pd", "6c", 0, 0, 0.0971], ["Cu", "9d", 0.5, 0, 0.5], ["Cu", "18f", 0.2966, 0, 0], ["Cu", "18h", 0.1663, 0.8337, 0.4862]]}}, "notes_on_the_results": {"notes": ["No lower state came from starting with parallel spins."]}, "run_times": {"relaxation_and_ground_state": ["The learned potential PET-MAD, first guess at the structure, which DFT may not use (19 atoms): 9 s on 4 vCPUs (Intel Xeon).", "r²SCAN single point, 4 runs (19 atoms): from 39 s (112 k-points, light settings) to 70 s (112 k-points, spin-polarised, light settings) on 4 vCPUs (Intel Xeon), summing to 3.6 min.", "r²SCAN single point (19 atoms, 400 k-points): 30 s on 16 vCPUs (Intel Xeon).", "r²SCAN relaxation (19 atoms, 175 k-points, 5 steps): 17 s on 16 vCPUs (Intel Xeon).", "r²SCAN single point with band energies (19 atoms, 175 k-points, bands at 98 k-points): 31 s on 16 vCPUs (Intel Xeon).", "Together these used 36 vCPU-minutes."]}}